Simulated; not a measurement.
{"formula": "K5IBr4", "space_group": "I4/mmm", "property": "band gap", "method": {"name": "HSE06, without phonons or spin–orbit coupling, but for the values that name the coupling", "program": "dft"}, "notes": ["The change that spin–orbit coupling makes to the gap is from HSE06 made self-consistent with it."], "values": {"band_gap_eV": 5.13, "gap_type": "direct", "valence_top_at": "Γ", "conduction_bottom_at": "Γ", "least_direct_gap_eV": 5.13, "band_gap_with_spin_orbit_eV": 4.79, "least_direct_gap_with_spin_orbit_eV": 4.79}, "structure": {"cell": {"a": 4.706, "c": 33.161}, "sites": [["K", "2a", 0, 0, 0], ["K", "4e", 0, 0, 0.2003], ["K", "4e", 0, 0, 0.3961], ["I", "2b", 0, 0, 0.5], ["Br", "4e", 0, 0, 0.1014], ["Br", "4e", 0, 0, 0.2986]], "relaxed_in": "r²SCAN+rVV10", "starting_structure": "a calculated one from the Alexandria database"}, "ground_state": {"method": "r²SCAN+rVV10", "program": "dft", "energy_above_hull_meV_per_atom": 11, "band_gap_eV": 4.58, "band_gap_with_spin_orbit_eV": 4.28, "magnetic_order": "none"}, "notes_on_the_results": {"on_the_method": {"known_error": "In our tests on ten ionic halides to which it gave 4 to 6 eV, HSE06 was 1.1 to 2.6 eV narrower than the measured band gap."}}, "run_times": {"this_property": ["HSE06 single point with band energies (10 atoms, 25 k-points, bands at 4 k-points): 12 s on 16 vCPUs (AMD EPYC).", "HSE06 single point (10 atoms, 25 k-points): 7 s on 16 vCPUs (AMD EPYC).", "HSE06+SOC single point (10 atoms, 25 k-points): 28 s on 16 vCPUs (AMD EPYC).", "Together these used 13 vCPU-minutes."]}}